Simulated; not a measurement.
{"formula": "Ca2NbPt3Ge4", "space_group": "P-4m2", "property": "plasma frequency and Fermi velocity", "method": {"name": "r²SCAN", "program": "The DFT code and BoltzTraP2 26.3.1", "known_error": "In our tests on 28 metals, its plasma frequencies missed the measured ones by 13% in the median and were mostly too high, most of all in the magnets Fe and FeSn, at 1.7 and 2.6 times the measured."}, "notes": ["BoltzTraP2 interpolated the bands from 115 irreducible k-points. The sums over the Fermi surface are at 300 K, without spin–orbit coupling. The plasma frequency is Drude's, unscreened. All electrons are taken to have one mean free path λ, which isn't calculated. Correlations that make electrons heavier are left out."], "values": {"plasma_frequency_eV": 3.34, "rms_fermi_velocity_1e5_m_per_s": 4.56, "resistivity_times_mean_free_path_1e-16_ohm_m2": 23.0, "lowest_plasma_frequency_eV": 1.11, "highest_plasma_frequency_eV": 4.02, "resistivity_times_mean_free_path_along_best_axis_1e-16_ohm_m2": 16.3, "resistivity_times_mean_free_path_along_worst_axis_1e-16_ohm_m2": 128}, "structure": {"cell": {"a": 4.176, "c": 10.976}, "sites": [["Ca", "2g", 0, 0.5, 0.2555], ["Nb", "1a", 0, 0, 0], ["Pt", "1b", 0.5, 0.5, 0], ["Pt", "2g", 0, 0.5, 0.627], ["Ge", "1c", 0.5, 0.5, 0.5], ["Ge", "1d", 0, 0, 0.5], ["Ge", "2g", 0, 0.5, 0.8563]], "relaxed_in": "r²SCAN", "starting_structure": "a calculated one from the Alexandria database"}, "ground_state": {"method": "r²SCAN", "program": "dft", "energy_above_hull_meV_per_atom": 57, "magnetic_order": "none"}, "notes_on_the_results": {"notes": ["The plasma frequency is 4.02 eV in the ab plane and 1.11 along c, with a root mean square of 3.34. On their own k-mesh, these sums have 0.39 states per eV and atom at the Fermi level.", "The resistivity times λ is 16.3 × 10⁻¹⁶ Ω m² in the ab plane and 128 along c, with a harmonic mean of 23.0."]}, "run_times": {"this_property": ["r²SCAN single point with band energies (10 atoms, 256 k-points, bands at 50 k-points): 25 s on 4 vCPUs (AMD EPYC).", "r²SCAN single point with band energies, 2 runs (10 atoms, 256 k-points): 15 s (bands at 115 k-points) and 31 s (bands at 320 k-points) on 16 vCPUs (AMD EPYC).", "BoltzTraP2, band interpolation and Boltzmann transport, 2 runs (10 atoms, 9 bands): 5 s (50 irreducible k-points) and 5 s (115 irreducible k-points) on 4 vCPUs (AMD EPYC).", "Together these used 15 vCPU-minutes."]}}